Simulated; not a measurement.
{"step": "H2O* + Cl* → HCl* + OH*", "face": "Mo(111)", "about": "Part of a network of reactions for the thermal atomic layer deposition of Mo on itself. The slab was cut from the crystal at rev-vdW-DF2's lattice (a = 3.149 Å), and is 9.7 Å thick, with its lowest 50% of atoms held. In rev-vdW-DF2 its surface energy is 8% above that of the lowest face that was tried, (110). In rev-vdW-DF2's tests of this slab with Cl, CO and an adatom, a finer k-mesh than the energies' moved an energy of adsorption by up to 0.03 eV (1.5%), a wider cell (where the site was the same) by 0.010 eV (0.6%), and more held layers by 0.06 eV (3.7%), where the percentages are of those energies' mean size.", "method": "Plane-wave PAW DFT in our DFT code. rev-vdW-DF2 made the structures and vibrations, from starts that learned potentials proposed, and r²SCAN+rVV10, optB88-vdW and RPBE are single points on those structures. optB88-vdW is close kin to rev-vdW-DF2, so their agreement shows little, and RPBE has no dispersion, so it binds large fragments too weakly. A star marks what is adsorbed. Each fragment is alone in its cell on a clean face, where a film that grows is crowded and rough. Energies are electronic, with no zero-point energy unless they say so. The slab is Mo84, with its lowest 42 atoms held, in a cell of 1.20 nm² by 27.5 Å, with a dipole correction. Its k-mesh is 2×2 shifted for structures and 3×3 shifted for energies, which are extrapolated from a Gaussian smearing of 0.2 eV. Each energy had a search for lower electronic states. rev-vdW-DF2's also tested for a magnet, and the other methods have spin only where it found one. Wavenumbers are with the slab held still, so by the reduced mass the stretch of a bond to one of its atoms is too low, by up to about half where that atom is much the lighter. Reactants and products are each at their lowest found, and apart, from runs that aren't among those timed here. Atoms count as bonded within 1.22 times the sum of their covalent radii plus 0.1 Å, and hollows of different stacking aren't told apart.", "search": "The learned potential PET-MAD began 36 scans and 80 guesses with the bonds half made, and refined the lowest. Another learned potential climbed from 32 copies of the lowest tops. DFT tried 2 of the lowest paths, and a lower one may exist. Moves between sites and conformers are taken to be faster than the step. One calculator jumped between all these structures, which is the likely cause of any warning on its trajectory's energy.", "known_errors": ["Against 15 barriers of small molecules on Ru, Rh, Ir and NiAl, derived from measurements (three are those of functionals that match molecular beams, one of them RPBE), the mean absolute error was 0.41 eV (46% of the mean size) in rev-vdW-DF2, 0.50 (55%) in r²SCAN+rVV10, 0.35 (39%) in optB88-vdW and 0.16 (18%) in RPBE. On average rev-vdW-DF2 put the 7 from the gas 0.56 eV (77%) too low, the 5 splittings on the surface 0.29 eV (31%) too low and the 3 recombinations 0.28 eV (22%) too high. In rev-vdW-DF2, 29 differences between them of over 0.2 eV (0.87 on average) were 58% off, and 86% had the right sign. So rev-vdW-DF2 missed our pass mark (0.2 eV and 25%, with differences under 50% off and 85% right in sign). RPBE met it. Trends between faces are barely tested. No measured case had a halogen, a precursor or a large ligand, or was on Mo or a silicide.", "A random 162 steps were searched again on PET-MAD alone, about three times as hard and from another seed. In rev-vdW-DF2 its top was over 0.1 eV lower (about 14% of a typical barrier) in 24, and that much higher in 11. Only 10 of the lower ones were converged saddles that lead to the products, and those were at most 0.5 eV lower.", "As a test of the program alone, VASP made r²SCAN+rVV10 single points on the same structures for 1099 steps of smaller fragments without spin. Its barriers differed from our DFT code's by a mean 0.004 eV (0.6% of their mean size), and by at most 0.03."], "outcome": "On the lowest proposed path DFT couldn't converge this step's saddle, so the barrier is only an estimate, which may be too high or too low. The top is no stationary point: DFT relaxed it with its reacting coordinates held where PET-MAD's path was highest, and with springs on any other bond within the adsorbate that was about to part. ", "in_rev-vdW-DF2": {"apart": {"H2O*": "O to 1 Mo", "Cl*": "Cl to 3 Mo", "OH*": "O to 2 Mo"}, "at_the_top": {"bonds_to_the_slab_Å": {"O1–Mo(s)": [1.91], "Cl4–Mo(s)": [2.69]}, "own_bonds_Å": {"O1–H2": 0.97, "H3–Cl4": 1.29}, "bader_charge_e": -0.57, "bader_charges_e": {"O1": -1.12, "H2": 0.56, "H3": 0.28, "Cl4": -0.29}, "work_function_eV": {"clean": 4.27, "with_it": 3.85}, "d_band_centre_of_the_bonded_atoms_when_clean_eV": -0.09, "largest_move_of_a_slab_atom_Å": 0.19, "wavenumbers_cm-1": "193i 17 42 77 98 119 182 322 357 573 2758 3710", "structure_Å": "O1 0.00 0.00 2.09; H2 -0.13 0.78 2.65; H3 4.03 1.72 3.22; Cl4 3.29 0.88 2.56; Mo(s) -0.07 -0.15 0.18; Mo(s) 4.15 1.31 0.04"}}, "notes": ["HCl* has no energy, as it relaxed to Cl* + H*."], "doubts": ["Some of these results are doubtful; see the notes after them."], "notes_on_the_results": {"doubts": ["No minimum was found for HCl on this face, so the barrier leaves out the products. With HCl as a gas they lie 1.63 eV above the reactants in rev-vdW-DF2, and 0.17 eV above this top, so freeing it takes at least that much more.", "The minimum just before the top, with the reactants side by side, lies 0.13 eV below them apart, so the barrier from there is that much higher."]}, "run_times": ["a search for a fragment's poses with the learned potential PET-MAD (87 atoms): 173 s on 16 vCPUs (AMD EPYC).", "a search for a step's saddles with the learned potential PET-MAD (88 atoms): 2,495 s on 16 vCPUs (AMD EPYC).", "rev-vdW-DF2 search for a saddle and its ends in our DFT code, with the learned potential PET-MAD choosing the steps (88 atoms): 8,629 s on 16 vCPUs (Intel Xeon).", "rev-vdW-DF2 relaxation of a slab in our DFT code (84 atoms): 71 s on 16 vCPUs (Intel Xeon).", "rev-vdW-DF2 single point on a slab in our DFT code, with a search for lower electronic states, 3 runs (84 to 88 atoms): 73 to 595 s each on 16 vCPUs (AMD EPYC, Intel Xeon).", "r²SCAN+rVV10 single point on a slab in our DFT code, with a search for lower electronic states, 2 runs (84 to 88 atoms): 220 to 568 s each on 16 vCPUs (AMD EPYC, Intel Xeon).", "optB88-vdW single point on a slab in our DFT code, with a search for lower electronic states, 2 runs (84 to 88 atoms): 70 to 106 s each on 16 vCPUs (AMD EPYC, Intel Xeon).", "RPBE single point on a slab in our DFT code, with a search for lower electronic states, 2 runs (84 to 88 atoms): 80 to 282 s each on 16 vCPUs (AMD EPYC, Intel Xeon).", "searches for saddles and their ends with a learned potential, and not DFT (88 atoms): 59 s on one shared H100.", "rev-vdW-DF2 force constants of an adsorbate by finite differences in our DFT code (88 atoms): 658 s on 16 vCPUs (AMD EPYC)."]}